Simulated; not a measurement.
{"material": "amorphous SiO₂/largely crystalline HfO₂ with an oxide layer of 75% Ga and 25% Ba", "family": "dipole layers between amorphous silica and largely crystalline hafnia", "design": {"dopant": "Ga", "codopant": "Ba", "share": 25}, "added_cations_1e14_per_cm2": {"Ba": 1.81, "Ga": 5.44}, "method": "Learned potentials made this structure. NEP89 quenched the two films, and PET-MAD relaxed them, and then, with every mass set to 25 u, melted the middle of the stack at 5000 K, held it at 3200 K for 4.5 ps, cooled it to 1400 K in 9 ps and then to 100 K, and relaxed it. r²SCAN at 500 eV (PAW, Γ point, dipole correction) then relaxed it for up to 12 steps, towards 0.12 eV/Å. Atoms tagged 0 stayed where the potentials put them, and those tagged 2 moved as one body. The undoped stacks' and crystalline oxides' values were calculated beforehand in the DFT code, with the same PAW files. A threshold shift is the vacuum step of a blank, which is the same stack with a layer of HfO₂, less this stack's.", "check_against_measurements": "This method missed its check: for six elements, differences between mean shifts were 0.32 V off, where 0.25 was allowed and predicting no change gives 0.44. That supports a large change's direction, and not its size. The other quantities are unchecked. No measured shift was compared for Ba. No measured shift was compared for Ga.", "limits": "There is no silicon channel, gate metal or fixed charge, and the layer was put at the interface by hand. The potentials have no explicit long-range electrostatics. PET-MAD's energies favour large dipoles more than r²SCAN's do, so it probably exaggerates differences between layers. The slab's free faces can set its gap. The melt's height is fixed by an assumed volume for each oxide, which the added thickness mostly repeats.", "note": "This is one small glass. Its step scatters from glass to glass by 0.6 to 1.2 V, depending on the layer, so only the mean of many is a prediction. A state's shares are as the DFT code divides it among the atoms, and another division would give other shares.", "zero_of_the_shifts": "The blank only adds HfO₂ to HfO₂, which should shift nothing, yet its vacuum step lies 0.26 ± 0.05 V from that of the stack with no layer, for an unknown cause. So the zero of these shifts is unsure by about that much, and those from the blank were mostly more negative than the measured ones.", "threshold_shift_of_all_cells_V": {"mean": -0.39, "standard_error": 0.079, "cells": 128, "mean_from_the_stack_with_no_layer": -0.126}, "r2SCAN": {"vacuum_step_hafnia_less_silica_eV": 0.961, "slab_gap_eV": 3.178, "highest_filled_state_shares": {"O": 0.95, "Si": 0.0, "Hf": 0.05, "Ga": 0.0, "Ba": 0.0}, "lowest_empty_state_shares": {"O": 0.7, "Si": 0.18, "Hf": 0.02, "Ga": 0.07, "Ba": 0.03}, "threshold_shift_V": -2.657, "largest_force_left_eV_per_angstrom": 0.099, "dopants": {"Ba": {"effective_coordination_number": 6.12, "oxygen_bond_angstrom": 2.744, "share_of_its_oxygens_on_Si": 0.54, "share_of_its_oxygens_on_Hf": 0.54}, "Ga": {"effective_coordination_number": 4.19, "oxygen_bond_angstrom": 1.887, "share_of_its_oxygens_on_Si": 0.18, "share_of_its_oxygens_on_Hf": 0.82}}, "Si_O_Si_bridges": 44, "oxygens_on_one_Si": 8, "O_O_bonds": 0}, "structure_from_the_learned_potentials": {"cell_angstrom": [10.5, 10.5, 29.0], "elements": "O O O O O Si Si O O O O O O O Si O O Si O O O Si Si Si Si O O Si O O O Si O Si O O O O O O O Si O O O Si O Si O O Si Si O O Si O Si O O Si Si O O O Si O Si O O Si O Si O O O O Hf Hf O Hf Hf O O O O O O O O Hf O O Hf Hf O Hf O Hf Hf O O O Hf O Hf Hf O Hf O Hf O O O O Hf O Hf Hf O Hf O Hf O Hf O O O O O O O O O O O O O O O Hf Hf Hf O O Ga O O O O Ga Ba O O Ga O Ga O Ba O Ga Ga O O", "tags": "0001000011000001111000010111010011111001001001101011111011010011100111102112122122111112222121222111112112221121221212221112111222121122212121121111111111111111111", "positions_angstrom": [[8.595, 2.858, 5.308], [7.49, 2.323, 7.619], [4.572, 2.184, 7.903], [4.402, 6.675, 12.522], [8.938, 7.068, 8.56], [7.246, 3.088, 6.21], [4.482, 1.883, 6.314], [7.182, 4.684, 6.492], [4.129, 4.132, 12.455], [5.724, 0.414, 9.652], [0.291, 10.341, 7.973], [3.583, 8.041, 5.857], [9.866, 8.601, 6.267], [5.073, 6.066, 6.421], [10.054, 2.414, 5.911], [10.03, 4.636, 11.653], [1.94, 5.636, 12.196], [4.454, 1.455, 9.391], [1.82, 8.79, 10.376], [5.875, 2.416, 5.63], [7.478, 7.368, 6.458], [3.532, 6.531, 6.461], [8.811, 2.454, 8.541], [5.027, 6.971, 14.045], [6.568, 6.095, 6.995], [8.688, 3.667, 9.618], [4.396, 8.785, 10.291], [3.738, 2.6, 12.081], [2.935, 6.519, 7.981], [3.437, 5.302, 10.154], [10.207, 0.818, 5.573], [3.209, 9.513, 6.444], [5.637, 10.362, 14.668], [0.462, 8.721, 11.255], [0.5, 9.543, 12.612], [3.102, 0.577, 9.752], [9.036, 1.162, 9.49], [2.65, 5.409, 5.647], [6.499, 6.269, 8.616], [4.253, 2.59, 10.516], [4.184, 0.282, 6.069], [2.167, 3.931, 6.188], [0.94, 5.562, 9.664], [8.343, 9.506, 8.086], [10.048, 2.59, 7.521], [7.592, 6.993, 9.564], [4.559, 1.436, 12.833], [9.527, 10.202, 8.983], [7.938, 5.99, 10.766], [0.786, 3.398, 5.485], [3.535, 5.482, 11.803], [5.838, 0.515, 13.225], [9.822, 9.466, 10.359], [4.138, 8.065, 14.946], [0.642, 5.763, 11.248], [2.064, 4.099, 7.822], [3.081, 9.457, 9.63], [8.492, 10.234, 14.901], [1.741, 9.798, 5.849], [8.518, 4.514, 11.002], [8.673, 8.107, 7.291], [3.147, 9.31, 8.047], [10.486, 7.207, 11.472], [6.56, 3.746, 14.558], [5.836, 9.495, 10.524], [3.262, 2.797, 5.783], [2.335, 5.307, 8.893], [6.987, 8.404, 10.109], [0.79, 2.76, 16.183], [7.544, 3.003, 13.567], [6.061, 9.871, 12.073], [0.245, 10.005, 6.383], [4.001, 2.678, 23.625], [2.89, 3.974, 18.6], [5.15, 5.696, 17.441], [1.559, 2.677, 23.685], [6.569, 9.834, 18.137], [2.709, 4.427, 23.26], [9.209, 7.926, 21.671], [1.164, 9.753, 18.305], [0.12, 6.176, 22.161], [9.25, 9.682, 23.621], [0.049, 4.795, 17.964], [5.072, 8.176, 17.919], [7.683, 9.006, 19.444], [2.65, 8.838, 16.977], [2.158, 1.224, 18.548], [9.249, 2.681, 23.624], [6.808, 2.679, 23.678], [2.708, 0.926, 23.259], [6.489, 0.929, 21.86], [10.359, 6.196, 20.07], [7.955, 4.428, 23.252], [4.784, 4.325, 19.069], [1.559, 9.675, 23.684], [0.122, 2.678, 22.155], [9.211, 0.935, 21.667], [1.221, 3.003, 18.201], [3.896, 0.811, 19.522], [3.526, 3.154, 15.21], [1.784, 6.078, 16.343], [0.121, 7.944, 17.961], [2.708, 7.925, 23.261], [2.184, 2.378, 12.586], [3.517, 6.867, 16.626], [5.37, 6.179, 22.151], [6.484, 4.429, 21.861], [7.955, 7.928, 23.253], [7.556, 0.912, 17.416], [9.354, 1.412, 16.006], [3.961, 0.929, 21.673], [8.125, 6.344, 18.683], [6.808, 6.179, 23.676], [4.002, 9.681, 23.63], [9.313, 7.962, 19.577], [3.96, 7.933, 21.674], [3.98, 7.985, 19.644], [7.958, 0.929, 23.25], [1.237, 0.928, 21.869], [0.124, 9.676, 22.154], [5.207, 6.208, 19.986], [9.132, 4.535, 19.514], [7.13, 1.487, 13.114], [5.371, 2.678, 22.152], [7.293, 3.78, 19.222], [4.573, 5.725, 15.016], [4.967, 2.505, 19.956], [1.235, 4.429, 21.874], [1.561, 6.176, 23.692], [4.004, 6.179, 23.628], [5.253, 9.773, 19.978], [6.809, 9.679, 23.679], [9.495, 7.852, 14.662], [2.743, 6.754, 18.706], [9.206, 4.434, 21.668], [3.957, 4.433, 21.671], [9.25, 6.178, 23.632], [10.399, 0.415, 17.318], [1.237, 7.923, 21.872], [2.034, 2.086, 14.714], [5.37, 9.68, 22.155], [4.113, 9.904, 15.974], [0.257, 0.808, 14.492], [6.486, 7.93, 21.862], [5.069, 3.986, 15.608], [8.697, 3.169, 16.817], [9.053, 2.868, 14.131], [2.72, 9.546, 19.685], [7.2, 8.344, 16.795], [7.172, 2.717, 17.717], [10.176, 1.602, 12.073], [6.576, 7.4, 14.057], [5.474, 3.25, 17.281], [10.168, 9.52, 14.296], [0.032, 9.547, 19.984], [7.749, 8.487, 15.041], [10.458, 2.967, 19.797], [9.829, 5.223, 15.46], [2.803, 0.386, 15.076], [6.518, 6.852, 17.976], [1.044, 6.34, 18.112], [4.757, 0.366, 17.664], [7.648, 3.726, 12.074]]}, "structure_after_r2SCAN": {"cell_angstrom": [10.5, 10.5, 29.0], "elements": "O O O O O Si Si O O O O O O O Si O O Si O O O Si Si Si Si O O Si O O O Si O Si O O O O O O O Si O O O Si O Si O O Si Si O O Si O Si O O Si Si O O O Si O Si O O Si O Si O O O O Hf Hf O Hf Hf O O O O O O O O Hf O O Hf Hf O Hf O Hf Hf O O O Hf O Hf Hf O Hf O Hf O O O O Hf O Hf Hf O Hf O Hf O Hf O O O O O O O O O O O O O O O Hf Hf Hf O O Ga O O O O Ga Ba O O Ga O Ga O Ba O Ga Ga O O", "tags": "0001000011000001111000010111010011111001001001101011111011010011100111102112122122111112222121222111112112221121221212221112111222121122212121121111111111111111111", "positions_angstrom": [[8.595, 2.858, 5.308], [7.49, 2.323, 7.619], [4.572, 2.184, 7.903], [4.554, 6.633, 12.322], [8.938, 7.068, 8.56], [7.246, 3.088, 6.21], [4.482, 1.883, 6.314], [7.182, 4.684, 6.492], [4.229, 4.11, 12.388], [5.766, 0.328, 9.514], [0.291, 10.341, 7.973], [3.583, 8.041, 5.857], [9.866, 8.601, 6.267], [5.073, 6.066, 6.421], [10.054, 2.414, 5.911], [10.104, 4.604, 11.639], [2.03, 5.638, 12.142], [4.52, 1.405, 9.366], [1.843, 8.689, 10.24], [5.875, 2.416, 5.63], [7.478, 7.368, 6.458], [3.532, 6.531, 6.461], [8.811, 2.454, 8.541], [5.24, 6.872, 13.834], [6.568, 6.095, 6.995], [8.708, 3.67, 9.604], [4.43, 8.768, 10.294], [3.911, 2.561, 12.058], [2.935, 6.519, 7.981], [3.466, 5.208, 10.09], [10.207, 0.818, 5.573], [3.209, 9.513, 6.444], [5.857, 10.246, 14.576], [0.529, 8.668, 11.179], [0.729, 9.476, 12.514], [3.155, 0.557, 9.766], [9.028, 1.155, 9.478], [2.65, 5.409, 5.647], [6.499, 6.269, 8.616], [4.448, 2.524, 10.503], [4.184, 0.282, 6.069], [2.167, 3.931, 6.188], [0.95, 5.564, 9.652], [8.343, 9.506, 8.086], [10.048, 2.59, 7.521], [7.612, 6.951, 9.571], [4.762, 1.458, 12.861], [9.527, 10.202, 8.983], [7.978, 5.949, 10.761], [0.786, 3.398, 5.485], [3.622, 5.44, 11.726], [6.029, 0.488, 13.185], [9.87, 9.467, 10.347], [4.342, 7.94, 14.725], [0.694, 5.746, 11.247], [2.064, 4.099, 7.822], [3.122, 9.433, 9.628], [8.718, 10.043, 14.74], [1.741, 9.798, 5.849], [8.582, 4.484, 11.017], [8.673, 8.107, 7.291], [3.147, 9.31, 8.047], [10.502, 7.178, 11.421], [6.806, 3.646, 14.628], [5.885, 9.466, 10.469], [3.262, 2.797, 5.783], [2.335, 5.307, 8.893], [7.025, 8.368, 10.085], [1.02, 2.508, 16.085], [7.743, 2.934, 13.583], [6.183, 9.91, 11.971], [0.245, 10.005, 6.383], [4.382, 2.338, 23.402], [3.194, 3.668, 18.495], [5.407, 5.304, 17.145], [1.94, 2.337, 23.462], [6.885, 9.474, 17.909], [3.089, 4.086, 23.037], [9.59, 7.586, 21.448], [1.46, 9.444, 18.112], [0.501, 5.836, 21.938], [9.63, 9.341, 23.398], [0.402, 4.478, 17.804], [5.364, 7.818, 17.675], [8.03, 8.72, 19.22], [2.906, 8.57, 16.775], [2.474, 0.899, 18.339], [9.63, 2.341, 23.401], [7.188, 2.338, 23.455], [3.088, 0.586, 23.036], [6.869, 0.589, 21.637], [10.702, 5.864, 19.837], [8.335, 4.088, 23.029], [5.092, 3.98, 18.946], [1.94, 9.335, 23.461], [0.503, 2.338, 21.932], [9.592, 0.594, 21.444], [1.552, 2.702, 18.069], [4.21, 0.479, 19.326], [3.736, 3.086, 15.178], [2.035, 5.832, 16.153], [0.425, 7.622, 17.754], [3.089, 7.585, 23.038], [2.36, 2.296, 12.506], [3.751, 6.64, 16.384], [5.751, 5.839, 21.928], [6.865, 4.089, 21.638], [8.336, 7.587, 23.03], [7.84, 0.606, 17.228], [9.61, 1.194, 15.929], [4.342, 0.589, 21.45], [8.436, 6.005, 18.434], [7.189, 5.839, 23.454], [4.382, 9.341, 23.408], [9.622, 7.632, 19.368], [4.34, 7.592, 21.451], [4.317, 7.68, 19.439], [8.338, 0.589, 23.028], [1.617, 0.587, 21.646], [0.504, 9.336, 21.931], [5.609, 5.911, 19.703], [9.435, 4.174, 19.301], [7.34, 1.428, 13.091], [5.751, 2.338, 21.929], [7.552, 3.488, 19.107], [4.807, 5.606, 14.767], [5.304, 2.153, 19.771], [1.615, 4.089, 21.651], [1.942, 5.836, 23.469], [4.385, 5.839, 23.405], [5.59, 9.426, 19.745], [7.19, 9.339, 23.456], [9.771, 7.676, 14.473], [3.084, 6.451, 18.491], [9.587, 4.094, 21.446], [4.338, 4.092, 21.448], [9.63, 5.838, 23.409], [10.679, 0.073, 17.1], [1.617, 7.582, 21.649], [2.291, 1.967, 14.636], [5.751, 9.339, 21.932], [4.325, 9.714, 15.813], [0.474, 0.679, 14.363], [6.867, 7.589, 21.639], [5.296, 3.907, 15.661], [9.002, 2.914, 16.868], [9.268, 2.786, 14.086], [3.045, 9.218, 19.47], [7.517, 7.985, 16.586], [7.412, 2.378, 17.64], [10.329, 1.526, 12.06], [6.783, 7.318, 13.791], [5.71, 2.872, 17.206], [10.409, 9.38, 14.197], [0.358, 9.2, 19.775], [8.013, 8.276, 14.838], [10.777, 2.621, 19.615], [10.035, 5.077, 15.457], [3.01, 0.25, 14.988], [6.775, 6.469, 17.797], [1.366, 6.027, 18.006], [5.075, 0.04, 17.491], [7.742, 3.7, 12.106]]}, "run_times": ["melt and quench of 2 cells with the learned potential PET-MAD, 64 runs (163 atoms): 2,168 to 7,586 s each on 4 vCPUs (AMD EPYC, Intel Xeon).", "r²SCAN relaxation, 128 runs (163 atoms): 116 to 710 s each on 16 vCPUs (AMD EPYC, Intel Xeon).", "HSE06 single point, 4 runs (163 atoms): 454 to 679 s each on 16 vCPUs (AMD EPYC)."]}